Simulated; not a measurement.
{"formula": "LuHCl", "space_group": "R-3m", "property": "Bader charges", "method": {"name": "r²SCAN+rVV10, with Bader's analysis of the density", "program": "our DFT code", "known_error": "In our tests on over 100 crystals, our DFT code's and VASP's mean charges of an element differed by 0.01 e in the median, and by about 0.3 e at most, in perchlorates, where our DFT code's match a calculation with all the electrons."}, "notes": ["A Bader charge is not an oxidation state: in a salt it's usually smaller, and in an alloy it also counts how the atoms share the space.", "Our own script averages the atoms' charges, and gives any maximum of the density on a bond between two like atoms of a non-metal or metalloid to those atoms.", "Electrons between the atoms, as in an electride, count as an atom's unless the density has a maximum there."], "structure": {"cell": {"a": 3.61, "c": 26.827}, "sites": [["Lu", "6c", 0, 0, 0.1182], ["H", "6c", 0, 0, 0.1969], ["Cl", "6c", 0, 0, 0.3891]], "relaxed_in": "r²SCAN+rVV10", "starting_structure": "a calculated one from the Materials Project"}, "values": {"mean_charges_e": {"Lu": 1.65, "H": -0.9, "Cl": -0.76}, "mean_basin_volumes_Å3": {"Lu": 14.7, "H": 8.2, "Cl": 27.5}}, "ground_state": {"method": "r²SCAN+rVV10", "program": "our DFT code", "energy_above_hull_meV_per_atom": 0, "magnetic_order": "none"}, "run_times": {"this_property": ["Our DFT code, r²SCAN+rVV10 single point with Bader charges (6 atoms, 1,024 k-points): 17 s on 4 vCPUs (Intel Xeon)."]}}